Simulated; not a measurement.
{"formula": "SmIrIn", "space_group": "P-62m", "property": "Mössbauer parameters", "of": {"nucleus": "193Ir"}, "method": {"name": "r²SCAN", "program": "our DFT code", "known_error": "These runs use's own PAW data, which differ from the ground state's."}, "notes": ["Spin–orbit coupling is left out, which can move the gradients at and beside Ir and In. In our tests it moved some heavy elements' by next to nothing, and Bi's in Bi₂Se₃ by over half.", "The remaining notes are on the crystal's structure and ground state.", "Sm is calculated as trivalent, with its 4f electrons held in the core, so their moment and levels are left out. Its PAW file is pslibrary's, regenerated with an added f projector that was set by agreement with VASP.", "The ground state's values with spin–orbit coupling are our DFT code's without it, plus the changes that VASP finds in r²SCAN, since our DFT code can't add it with our PAW files that hold 4f electrons in the core."], "caution": "Some of these results are doubtful; see the notes after them.", "structure": {"cell": {"a": 7.523, "c": 4.022}, "sites": [["Sm", "3f", 0.4089, 0, 0], ["Ir", "1a", 0, 0, 0], ["Ir", "2d", "1/3", "2/3", 0.5], ["In", "3g", 0.7474, 0, 0.5]], "relaxed_in": "r²SCAN", "starting_structure": "a calculated one from the Materials Project"}, "values": {"sites": {"Ir1": {"isomer_shift_mm_per_s": 0.44, "quadrupole_splitting_mm_per_s": 2.35, "Vzz_1e21_V_per_m2": 15.2, "asymmetry": 0, "Vzz_axis": "along c"}, "Ir2": {"isomer_shift_mm_per_s": 1.39, "quadrupole_splitting_mm_per_s": 4.2, "Vzz_1e21_V_per_m2": 27.2, "asymmetry": 0, "Vzz_axis": "along c"}}, "mean_isomer_shift_mm_per_s": 1.08}, "ground_state": {"method": "r²SCAN", "program": "our DFT code", "energy_above_hull_meV_per_atom": 0, "magnetic_order_without_4f_moments": "none"}, "notes_on_the_results": {"notes": ["The parameters are for atoms at rest. Velocities are for the γ ray of 73 keV. The splitting has the sign of eQVzz, for the ground level's tabulated quadrupole moment Q of +751 mb (Stone, IAEA, INDC(NDS)-0833, 2021). A site's number counts its element's sites in the structure's order.", "At Ir1, a coarser mesh of k-points changes the quadrupole splitting by 0.12 mm/s.", "By Löwdin's projections in our DFT code, Ir1's d orbitals hold 8.21 electrons, and dxy + dx²−y² − (dxz + dyz)/2 − dz² is +0.06, with z along the axis of Vzz; Ir2's d orbitals hold 8.22 electrons, and dxy + dx²−y² − (dxz + dyz)/2 − dz² is −0.04, with z along the axis of Vzz. These counts move charge from anions to cations, so they compare only between sites with like neighbours, and to about 0.03 electron. A positive imbalance makes Vzz more positive, but uneven p orbitals, which aren't counted, often outweigh it.", "The isomer shift is against Ir metal, from the density at the nucleus by a straight line that is fitted to the measured shifts of 7 sites. So few sites make the known error itself unsure, and five of them are complex ions, which we calculated in salts of our own choice. Any hyperfine field from the 4f moments of Sm is left out."]}, "run_times": {"this_property": ["Our DFT code, r²SCAN single point with electric field gradients (9 atoms, 2,420 k-points): 89 s on 4 vCPUs (Intel Xeon).", "Our DFT code, r²SCAN single point with electric field gradients on a coarser k-mesh as a check (9 atoms, 1,296 k-points): 39 s on 4 vCPUs (Intel Xeon).", "Our DFT code, r²SCAN single point (9 atoms, 588 k-points): 31 s on 4 vCPUs (AMD EPYC).", "Together these used 11 vCPU-minutes."]}}